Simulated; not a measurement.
{"formula": "Cu6Fe2SnS8", "space_group": "P-4m2", "property": "Mössbauer parameters", "of": {"nucleus": "119Sn"}, "method": {"name": "r²SCAN", "program": "dft", "known_error": "In our tests its isomer shifts missed 27 measured ones by 0.12 mm/s on average, and its splittings were typically a quarter off, and too large for tin(II)."}, "notes": ["The parameters are for atoms at rest. Velocities are for the γ ray of 23.87 keV. The splitting has the sign of eQVzz, for the excited level's tabulated quadrupole moment Q of −132 mb (Stone, IAEA, INDC(NDS)-0833, 2021).", "The hyperfine field rests on the calculated magnetic order, leaves out its orbital and dipolar parts, and isn't given as a value. At Sb in Pd₂MnSb it was 15% too large (Phys. Rev. C 13, OSTI 7362589).", "The isomer shift is against CaSnO₃ or SnO₂, from the density at the nucleus by a straight line that is fitted to the measured shifts of 27 sites. How well it ranks similar crystals hasn't been tested.", "Spin–orbit coupling is left out, which can move the gradients at and beside Sn. In our tests it moved some heavy elements' by next to nothing, and Bi's in Bi₂Se₃ by over half.", "The gradients are those of the magnetic state, whose order, uneven filling of the orbitals or slight distortion can give a site a gradient or an asymmetry that the structure's symmetry forbids.", "The remaining notes are on the crystal's structure and ground state.", "r²SCAN can choose the wrong magnetic order, or give one to a crystal that really has none."], "caution": "The crystal's structure or ground state is in some doubt; see the notes after the results.", "structure": {"cell": {"a": 7.555, "c": 5.341}, "sites": [["Cu", "2g", 0, 0.5, 0.5035], ["Cu", "4h", 0.2515, 0.2515, 0], ["Fe", "1a", 0, 0, 0], ["Fe", "1d", 0, 0, 0.5], ["Sn", "1c", 0.5, 0.5, 0.5], ["S", "4j", 0.2427, 0, 0.251], ["S", "4k", 0.2358, 0.5, 0.242]], "relaxed_in": "r²SCAN", "starting_structure": "a measured one from the Crystallography Open Database"}, "values": {"sites": {"Sn": {"isomer_shift_mm_per_s": 1.59, "quadrupole_splitting_mm_per_s": 0.01, "Vzz_1e21_V_per_m2": -0.071, "asymmetry": 0, "Vzz_axis": "along c", "contact_hyperfine_field_T": null}}}, "ground_state": {"method": "r²SCAN", "program": "dft", "energy_above_hull_meV_per_atom": 9, "magnetic_order": "ferrimagnetic"}, "notes_on_the_results": {"notes": ["At Sn the calculation gives a contact hyperfine field of size 6.9 T.", "By Löwdin's projections, Sn's valence shell holds 1.23 s and 1.97 p electrons, of which the p orbital along the axis of Vzz holds 0.66 electrons, and the two across it 0.66 each on average. These counts move charge from anions to cations, so they compare only between sites with like neighbours, and to about 0.03 electron. In our tests an imbalance of under 0.2 electron followed the gradient poorly. In a few test crystals an s electron was worth about +3.6 mm/s of shift, and a p electron −0.4.", "The remaining notes are on the crystal's structure and ground state.", "Calculated moments can open a gap as narrow as this crystal's in one that is really a metal, as r²SCAN's do in TaSe₂, though a real gap may also be wider."]}, "run_times": {"this_property": ["r²SCAN single point with electric field gradients (17 atoms, 128 k-points, spin-polarised): 75 s on 4 vCPUs (AMD EPYC).", "r²SCAN single point (17 atoms, 128 k-points, spin-polarised): 99 s on 4 vCPUs (AMD EPYC).", "Together these used 12 vCPU-minutes."]}}